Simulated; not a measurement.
{"formula": "TlCu2O2(SeO4)2", "space_group": "C2/m", "property": "magnetic moments under pressure", "method": {"name": "r²SCAN, from cells of slightly less and more volume with the shape and atoms relaxed, at 0 K", "program": "dft", "known_error": "In our tests of r²SCAN on three strongly magnetic metals, the net moment's fall with pressure was within 12% of the measured one in two of them, but three times too small in YFe₂, and in 29 crystals whose d ln m/d ln V was 1 or more, another meta-GGA found no magnetic order in half, and typically differed by a factor of two in the rest."}, "notes": ["The values leave out spin–orbit coupling.", "The remaining notes are on the crystal's structure and ground state.", "r²SCAN binds monovalent Cu in oxides too weakly against divalent Cu and the metal, by about 0.1 eV for each Cu atom in our test against measurement. So it makes Cu₂O unstable against CuO and Cu, though the real one is stable.", "Without a U, r²SCAN can turn an insulating oxide or halide with moments into a metal.", "r²SCAN can give a metal moments that are too large, or that the real one lacks, and can choose the wrong order."], "caution": "The crystal's structure or ground state is in some doubt; see the notes after the results.", "values": {"log_moment_slope_with_log_volume": -0.02, "hydrostatic_bulk_modulus_GPa": 21.6}, "structure": {"cell": {"a": 9.492, "b": 6.047, "c": 8.81, "beta": 117.59}, "sites": [["Tl", "2a", 0, 0, 0], ["Cu", "4f", 0.25, 0.25, 0.5], ["Se", "4i", 0.4427, 0, 0.2431], ["O", "4i", 0.1808, 0, 0.5487], ["O", "4i", 0.3353, 0, 0.3437], ["O", "4i", 0.3386, 0, 0.0376], ["O", "8j", 0.0592, 0.2717, 0.2964]], "relaxed_in": "r²SCAN", "starting_structure": "a calculated one from the Materials Project"}, "ground_state": {"method": "r²SCAN", "program": "dft", "energy_above_hull_meV_per_atom": 143, "magnetic_order": "ferromagnetic", "kind_of_order_is_decided_in_this_method": false}, "notes_on_the_results": {"notes": ["With 2% less and more volume (steps of 0.02 in ln V), and the shape and atoms relaxed, in the same magnetic order, the pressure changes by +0.47 and −0.40 GPa, which is a bulk modulus of 21.6 GPa. Each 1% of volume changes a by 0.22%, b by 0.14% and c by 0.65%, and the angles too.", "The integral of the spin density's size, which is 0.08 μB per atom, changes by +0.05% when squeezed and by −0.03% when stretched, so d ln m/d ln V is −0.02. The net moment doesn't change.", "The remaining notes are on the crystal's structure and ground state.", "The magnetic order is undecided, since the lowest states are too close to rank with confidence."]}, "run_times": {"this_property": ["r²SCAN relaxation in a fixed cell, 7 runs (15 atoms, 432 k-points, spin-polarised): from 46 s (3 steps) to 81 s (6 steps) on 16 vCPUs (AMD EPYC), summing to 7.8 min."]}}